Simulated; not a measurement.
{"formula": "CsSbPoO6", "space_group": "Imma", "property": "effective masses", "method": {"name": "r²SCAN without spin–orbit coupling or phonons, as the bare bands' conductivity masses, averaged over each edge's carriers at 300 K", "program": "The DFT code and BoltzTraP2 26.3.1"}, "notes": ["A carrier's mass is the harmonic mean over directions.", "The distance to the next band is the least at one k-point, among the states within 0.1 eV of the edge.", "Spin–orbit coupling on its heavy atoms can change the masses markedly.", "Coordinates of k are in the reciprocal axes of the conventional cell.", "The remaining notes are on the crystal's structure and ground state.", "Rough estimates, from structures that learned potentials relaxed, put some other structures of this formula higher, and DFT didn't calculate them.", "Nearly all the compounds of Po from which the hull is built are copies of like elements' compounds, so a missing competing phase is likelier than usual.", "Without spin–orbit coupling, the gap in r²SCAN of a compound of Pb, Bi or Po can be far wider than the real one, as it is in PbTe and Bi₂Te₃."], "caution": "Some of these results are doubtful; see the notes after them.", "values": {"electron_mass_mₑ": 0.33, "electron_masses_by_direction_mₑ": {"along a": 0.32, "along c": 0.33, "along b": 0.33}, "electron_density_of_states_mass_mₑ": 0.31, "effective_density_of_conduction_states_at_300_K_per_cm3": 4.4e+18, "conduction_bottom_at": "Γ", "distance_to_the_next_conduction_band_eV": 2.8, "hole_mass_mₑ": 3.0, "hole_masses_by_direction_mₑ": {"along a": 1.8, "along c": 3.5, "along b": 6.1}, "hole_density_of_states_mass_mₑ": 5.1, "effective_density_of_valence_states_at_300_K_per_cm3": 2.9e+20, "valence_top_at": "near k = (0.66, 0.01, 0)", "distance_to_the_next_valence_band_eV": 0.01}, "structure": {"cell": {"a": 7.326, "b": 7.551, "c": 10.5}, "sites": [["Cs", "4e", 0, 0.25, 0.6143], ["Sb", "4c", 0.25, 0.25, 0.25], ["Po", "4a", 0, 0, 0], ["O", "4e", 0, 0.25, 0.3131], ["O", "4e", 0, 0.25, 0.9194], ["O", "16j", 0.2051, 0.0583, 0.1235]], "relaxed_in": "r²SCAN", "starting_structure": "a guess, made by putting other elements into another crystal's structure, with its cell estimated from like compounds, by learned potentials and a fit to DFT's volumes"}, "ground_state": {"method": "r²SCAN", "program": "dft", "energy_above_hull_meV_per_atom": 26, "magnetic_order": "none"}, "notes_on_the_results": {"notes": ["The gap of these bands, 0.33 eV, is well under HSE06's with spin–orbit coupling, 1.20, so their edges may be other states than the real ones, or have other shapes."], "on_the_method": {"known_error": "We have no test on bands as narrow as its holes', whose masses depend strongly on the functional, and whose real carriers often hop as small polarons."}}, "run_times": {"this_property": ["r²SCAN single point with band energies, 6 runs (18 atoms, 72 k-points): from 16 s (bands at 38 k-points) to 65 s (bands at 320 k-points) on 16 vCPUs (Intel Xeon), summing to 3.8 min.", "r²SCAN single point with band energies (18 atoms, 72 k-points, bands at 1 k-point): 25 s on 4 vCPUs (Intel Xeon).", "BoltzTraP2, band interpolation and Boltzmann transport (18 atoms, 5 bands, 578 irreducible k-points): 13 s on 4 vCPUs (AMD EPYC).", "Together these used 63 vCPU-minutes."]}}